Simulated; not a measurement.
{"formula": "VP2O7", "space_group": "C2/c", "property": "band gap and magnetic moments under pressure", "method": {"name": "r²SCAN+U (U = 1 eV on V), from cells of slightly less and more volume with the shape and atoms relaxed, at 0 K", "program": "dft", "known_error": "In our tests of r²SCAN on nine mostly stiff crystals without moments, the gap's dE/d ln V was on average 1.0 eV from the measured one and its dE/dP 7 meV per GPa, though a soft crystal's error per GPa can be many times that, and those tests say nothing of a magnet's slopes."}, "notes": ["The remaining notes are on the crystal's structure and ground state.", "A real form can lie above another if it is made at high pressure or temperature. DFT can also misrank two forms, as r²SCAN puts rutile above anatase, and hcp Co above bcc.", "r²SCAN+U can choose the wrong magnetic order, or give one to a crystal that really has none.", "A U can give moments to a compound with one d electron that really has none, as it does the metal SrVO₃, and VO₂, whose ions really pair."], "caution": "The crystal's structure or ground state is in some doubt; see the notes after the results.", "structure": {"cell": {"a": 15.099, "b": 4.168, "c": 9.561, "beta": 126.42}, "sites": [["V", "4e", 0, 0.2549, 0.25], ["P", "8f", 0.1707, 0.0047, 0.1514], ["O", "4e", 0, 0.6366, 0.25], ["O", "8f", 0.0884, 0.1685, 0.1635], ["O", "8f", 0.1339, 0.1552, 0.4857], ["O", "8f", 0.2362, 0.2463, 0.8073]], "relaxed_in": "r²SCAN+U (U = 1 eV on V)", "starting_structure": "a measured one from the Crystallography Open Database"}, "values": {"gap_slope_with_pressure_meV_per_GPa": -59.8, "gap_slope_with_log_volume_eV": 1.7, "least_direct_gap_slope_with_log_volume_eV": 1.7, "log_moment_slope_with_log_volume": 0.06, "hydrostatic_bulk_modulus_GPa": 28.5}, "ground_state": {"method": "r²SCAN+U", "program": "dft", "energy_above_hull_meV_per_atom": 20, "band_gap_eV": 2.59, "magnetic_order": "antiferromagnetic", "kind_of_order_is_decided_in_this_method": false}, "notes_on_the_results": {"notes": ["With 2% less and more volume (steps of 0.02 in ln V), and the shape and atoms relaxed, in the same magnetic order, the pressure changes by +0.60 and −0.54 GPa, which is a bulk modulus of 28.5 GPa. Each 1% of volume changes a by 0.34%, b by 0.50% and c by 0.39%, and the angles too.", "The r²SCAN+U gap changes by −35 meV when squeezed and by +33 meV when stretched, so dE/d ln V is 1.70 eV and dE/dP is −59.8 meV per GPa.", "The gap stays direct, so the least direct gap has nearly the same slope.", "The integral of the spin density's size, which is 0.14 μB per atom, changes by −0.13% when squeezed and by +0.11% when stretched, so d ln m/d ln V is 0.06.", "The remaining notes are on the crystal's structure and ground state.", "The crystal lies 20 meV per atom above another structure of this formula, one from Alexandria in space group P-1.", "The magnetic order is undecided, since the lowest states are too close to rank with confidence.", "The gap depends on the order: in r²SCAN+U and on the same k-points, another state, with a net moment of 1.0 μB per formula unit, has a gap that is 0.15 eV narrower."]}, "run_times": {"this_property": ["r²SCAN+U relaxation in a fixed cell, 7 runs (20 atoms, 160 k-points, spin-polarised): from 61 s (4 steps) to 82 s (6 steps) on 16 vCPUs (AMD EPYC), summing to 8.1 min.", "r²SCAN+U single point with band energies, 3 runs (20 atoms, 160 k-points, bands at 59 k-points, spin-polarised): 37 to 38 s each on 16 vCPUs (AMD EPYC), summing to 1.9 min.", "Together these used 2.6 vCPU-hours."]}}